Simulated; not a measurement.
{"formula": "Ba2RhGa7", "space_group": "P-4m2", "property": "relaxed structure and formation energy", "method": {"name": "r²SCAN", "program": "dft", "known_error": "On alloys and other crystals with few anions or none in our tests, it missed measured formation enthalpies by 0.05 eV per atom and volumes by 1.5% on average. Its competing phases and elements may have used any of our builds. Put on one zero, their energies agreed within 0.13 meV per atom in nine of ten, but about one magnetic run in fifty ended in another state."}, "notes": ["A learned potential took the relaxation's first steps, and DFT finished it. No distortion of lower symmetry was looked for, except any that an order of spins or orbitals brings, so the crystal may be unstable against one.", "The hull is built from a list of measured and predicted phases of these elements, in the same method. Most of those were relaxed by a learned potential and then loosely by DFT, which in a few left the potential's cell as it was.", "In our tests the cohesive energies of 22 transition metals missed by 0.4 eV per atom on average, and a compound carries its elements' errors in proportion.", "The states at the Fermi level are averaged over about 0.1 eV.", "A label such as Ga1 counts that element's sites, in the structure's order.", "The formation energy is relative to bcc Ba, fcc Rh and α-Ga.", "Our list of phases has no other structure of this formula, so none was compared."], "values": {"formation_energy_eV_per_atom": -0.509, "energy_above_hull_meV_per_atom": 69, "cohesive_energy_eV_per_atom": 3.45, "band_gap_eV": 0.0, "states_at_fermi_level_per_eV_per_atom": 0.32, "unenhanced_sommerfeld_coefficient_mJ_per_K2_per_mol_of_atoms": 0.75, "density_g_per_cm3": 6.6, "volume_Å3_per_atom": 21.78, "magnetic_order": "none", "dimensions_of_bonding": 3, "is_polar": false, "nearest_neighbours_Å": {"Ga–Ga": 2.56, "Rh–Ga": 2.56, "Ba–Rh": 3.45}, "neighbours": {"Ba": "2 Rh at 3.45 Å and 14 Ga at 3.45 to 3.53 Å", "Rh": "4 Ga at 2.56 Å and 4 Ba at 3.45 Å [4 more Ga at 3.20 Å]", "Ga1": "4 Ga at 2.56 Å, 4 Rh at 3.20 Å and 4 Ba at 3.45 Å", "Ga2 and Ga3": "8 Ga (4 at 2.67 and 4 at 3.20 Å) and 4 Ba at 3.53 Å [distorted cuboctahedron]", "Ga4": "5 Ga (4 at 2.67 and 1 at 2.70 Å) and 4 Ba at 3.46 Å", "Ga5": "2 Rh at 2.56 Å, 3 Ga (2 at 2.56 and 1 at 2.70 Å) and 4 Ba at 3.50 Å"}, "lowest_mixture_of_other_formulas": [{"formula": "BaGa4", "space_group": "I4/mmm", "share_of_atoms": 0.625, "formation_energy_eV_per_atom": -0.509, "structure_is_from": "the Materials Project"}, {"formula": "BaRh2Ga3", "space_group": "Cmcm", "share_of_atoms": 0.3, "formation_energy_eV_per_atom": -0.721, "structure_is_from": "OQMD"}, {"formula": "BaGa2", "space_group": "P6/mmm", "share_of_atoms": 0.075, "formation_energy_eV_per_atom": -0.577, "structure_is_from": "the Materials Project"}], "energy_above_that_mixture_meV_per_atom": 69}, "structure": {"cell": {"a": 4.532, "c": 10.603}, "sites": [["Ba", "2g", 0, 0.5, 0.2448], ["Rh", "1a", 0, 0, 0], ["Ga", "1b", 0.5, 0.5, 0], ["Ga", "1c", 0.5, 0.5, 0.5], ["Ga", "1d", 0, 0, 0.5], ["Ga", "2g", 0, 0.5, 0.6324], ["Ga", "2g", 0, 0.5, 0.887]], "relaxed_in": "r²SCAN", "before_relaxation": {"source": "a calculated one from the Alexandria database", "space_group": "P-4m2", "cell": {"a": 4.567, "c": 10.784}, "sites": [["Ba", "2g", 0, 0.5, 0.244], ["Rh", "1a", 0, 0, 0], ["Ga", "1b", 0.5, 0.5, 0], ["Ga", "1c", 0.5, 0.5, 0.5], ["Ga", "1d", 0, 0, 0.5], ["Ga", "2g", 0, 0.5, 0.6339], ["Ga", "2g", 0, 0.5, 0.8865]]}}, "notes_on_the_results": {"notes": ["No lower state came from starting with parallel or opposed spins."]}, "run_times": {"relaxation_and_ground_state": ["The learned potential PET-MAD, first guess at the structure, which DFT may not use (10 atoms): 11 s on 4 vCPUs (AMD EPYC).", "r²SCAN single point, 7 runs: from 10 s (10 atoms, 144 k-points, light settings) to 36 s (20 atoms, 72 k-points, spin-polarised, light settings) on 4 vCPUs (Intel Xeon), summing to 2.5 min.", "r²SCAN single point (20 atoms, 72 k-points, spin-polarised, light settings): 15 s on 16 vCPUs (AMD EPYC).", "r²SCAN relaxation (10 atoms, 196 k-points, 6 steps): 14 s on 16 vCPUs (AMD EPYC).", "r²SCAN single point with band energies (10 atoms, 196 k-points, bands at 121 k-points): 20 s on 16 vCPUs (AMD EPYC).", "Together these used 24 vCPU-minutes."]}}